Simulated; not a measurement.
{"formula": "RuIr3Si2", "space_group": "Pmc2_1", "property": "plasma frequency and Fermi velocity", "method": {"name": "r²SCAN", "program": "The DFT code and BoltzTraP2 26.3.1", "known_error": "In our tests on 28 metals, its plasma frequencies missed the measured ones by 13% in the median and were mostly too high, most of all in the magnets Fe and FeSn, at 1.7 and 2.6 times the measured."}, "notes": ["BoltzTraP2 interpolated the bands from 1488 irreducible k-points. The sums over the Fermi surface are at 300 K, without spin–orbit coupling. The plasma frequency is Drude's, unscreened. All electrons are taken to have one mean free path λ, which isn't calculated. Correlations that make electrons heavier are left out."], "structure": {"cell": {"a": 3.982, "b": 7.557, "c": 5.313}, "sites": [["Ru", "2a", 0, 0.0463, 0], ["Ir", "2a", 0, 0.3249, 0.3586], ["Ir", "2b", 0.5, 0.1794, 0.6844], ["Ir", "2b", 0.5, 0.4523, 0.045], ["Si", "2a", 0, 0.3466, 0.8159], ["Si", "2b", 0.5, 0.1415, 0.2364]], "relaxed_in": "r²SCAN", "starting_structure": "a calculated one from the Alexandria database"}, "values": {"plasma_frequency_eV": 2.93, "rms_fermi_velocity_1e5_m_per_s": 3.27, "resistivity_times_mean_free_path_1e-16_ohm_m2": 20.3, "lowest_plasma_frequency_eV": 2.72, "highest_plasma_frequency_eV": 3.25, "resistivity_times_mean_free_path_along_best_axis_1e-16_ohm_m2": 16.7, "resistivity_times_mean_free_path_along_worst_axis_1e-16_ohm_m2": 22.8}, "ground_state": {"method": "r²SCAN", "program": "dft", "energy_above_hull_meV_per_atom": 67, "magnetic_order": "none"}, "notes_on_the_results": {"notes": ["The plasma frequency is 3.25 eV along a, 2.79 along b and 2.72 along c, with a root mean square of 2.93. On their own k-mesh, these sums have 0.41 states per eV and atom at the Fermi level.", "The resistivity times λ is 16.7 × 10⁻¹⁶ Ω m² along a, 22.8 along b and 22.8 along c, with a harmonic mean of 20.3."]}, "run_times": {"this_property": ["r²SCAN single point with band energies, 8 runs (12 atoms, 280 k-points): from 12 s (bands at 96 k-points) to 30 s (bands at 744 k-points) on 16 vCPUs (AMD EPYC), summing to 3.3 min.", "BoltzTraP2, band interpolation and Boltzmann transport, 4 runs (12 atoms, 8 bands): from 4 s (96 irreducible k-points) to 17 s (1,488 irreducible k-points) on 4 vCPUs (AMD EPYC), summing to 31 s.", "Together these used 55 vCPU-minutes."]}}